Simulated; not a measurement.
{"formula": "Cu2HgIn2S5", "space_group": "Cm", "property": "surface energy and work function", "of": {"face": "(0 0 1)", "terminations": ["half a plane of Cu, with S at 0.74 Å beneath it as cut", "half a plane of Cu, with S at 0.39 Å beneath it as cut"]}, "method": {"name": "r²SCAN on a slab", "program": "dft", "known_error": "In our r²SCAN tests, work functions were 0.2 eV too low on average and up to 0.7 (37 faces of 16 crystals), and five elements' mean surface energies within 21% of measurement; compounds' are untested."}, "notes": ["The surface stress is rough: in our test on one face of a metal, it went from 0.8 to 1.9 N/m with the mesh and the thickness.", "The cut leaves half of one plane on each side, and a face that ends in a whole plane can have very different values.", "The cut breaks 7.3 Cu–S (2.31 to 2.32 Å) and 4.9 Hg–S (2.57 Å) bonds per nm², for the two new faces together.", "The slab's two sides differ, so its energy and stress are their means, and any pair of numbers is in the order of the terminations.", "The slab is bare and stoichiometric. A learned potential (PET-OMat) chose its cut and starting positions, from which r²SCAN relaxed it, with its middle held. A reconstruction may have been missed, and no other thickness was tried.", "The values leave out spin–orbit coupling.", "The remaining notes are on the crystal's structure and ground state.", "r²SCAN puts Cu's and Ag's filled d levels too high, so such a compound's gap is typically 0.6 to 1.1 eV too narrow, and can close."], "caution": "Some of these results are doubtful; see the notes after them.", "values": {"mean_surface_energy_J_per_m2": 0.46, "work_function_eV": [5.21, 5.6], "mean_tensile_surface_stress_averaged_over_directions_N_per_m": 0.3, "outer_atoms_move_out_from_slab_middle_A": [{"Cu": -1.12}, {"Cu": -1.01}]}, "structure": {"cell": {"a": 20.693, "b": 3.966, "c": 5.594, "beta": 105.4}, "sites": [["Cu", "2a", 0, 0, 0], ["Cu", "2a", 0.1904, 0, 0.1943], ["Hg", "2a", 0.4031, 0, 0.4162], ["In", "2a", 0.5949, 0, 0.6054], ["In", "2a", 0.7924, 0, 0.8068], ["S", "2a", 0.0946, 0, 0.3321], ["S", "2a", 0.2857, 0, 0.526], ["S", "2a", 0.4997, 0, 0.7936], ["S", "2a", 0.6939, 0, 0.9818], ["S", "2a", 0.9012, 0, 0.1216]], "relaxed_in": "r²SCAN", "starting_structure": "a calculated one, made by putting other elements into a structure from the Materials Project or the Crystallography Open Database and relaxing it with the learned potential PET-OMat", "slab": {"atoms": 60, "thickness_A": 16.2, "surface_cell": {"a": 7.93, "b": 10.53, "gamma": 79.2}}}, "ground_state": {"method": "r²SCAN", "program": "dft", "energy_above_hull_meV_per_atom": 13, "magnetic_order": "none"}, "notes_on_the_results": {"notes": ["Relaxing moves Hg atoms by up to 1.8 Å, so the values are of a face that has rearranged, and may no longer end as it was cut.", "Another cut of this face gives 0.52 J/m², as the mean of its two sides."]}, "run_times": {"this_property": ["The learned potential PET-OMat, first guess at the structure, which DFT may not use (10 atoms): 10 s on 4 vCPUs (AMD EPYC).", "The learned potential PET-OMat, screening and relaxations of candidate slabs, 3 runs (at most 112 atoms): from 41 s (1 face) to 5.9 min (14 faces) on 16 vCPUs, summing to 8.0 min.", "r²SCAN relaxation in a fixed cell, 5 runs (cell with vacuum): from 43 s (20 atoms, 70 k-points, 5 steps) to 17 min (60 atoms, 20 k-points, 29 steps) on 16 vCPUs (AMD EPYC), summing to 28 min.", "r²SCAN single point, 9 runs: from 46 s (10 atoms, 980 k-points) to 4.1 min (60 atoms, 42 k-points, cell with vacuum) on 16 vCPUs (AMD EPYC), summing to 20 min.", "r²SCAN single point with band energies (60 atoms, 42 k-points, bands at 17 k-points, cell with vacuum): 5.3 min on 16 vCPUs (AMD EPYC).", "Together these used 16 vCPU-hours.", "These runs were for 5 cuts of its faces together."]}}